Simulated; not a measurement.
{"material": "amorphous Si₂N₂O", "defect": "N vacancy", "method": "These results are calculated by density functional theory, in the hybrid HSE06 unless a key names another functional. The film is modelled by 6 periodic cells, with no surface, which were chosen from 32 for a low energy, a wide gap and few dangling bonds. First the learned potential PET-MAD-S 1.6 quenched 1 from the melt at about 60 K/ps, with springs to keep hot anions from pairing; learned NEP potentials quenched 5 from the melt at about 4 K/ps and a chosen density, with springs against gas molecules, and the learned PET-MAD-S 1.6 annealed those. r²SCAN then aged each by keeping whichever of over 100 local disturbances lowered it, and r²SCAN+rVV10 relaxed it to zero stress. Plain r²SCAN then relaxed its atoms once more. Each site is a random N atom of a cell. The film only relaxes about the defect, and isn't melted or annealed with it. The search can move the defect by a bond or more, and to another place at each charge. Our plane-wave PAW DFT code relaxed each charge at fixed volume and spin, first in r²SCAN (500 eV) from distorted starts and from the neighbouring charges' structures, and then in HSE06 (450 eV) from the best of those, at the k-point (¼, ¼, ¼), with Γ too for the band edges. Spin–orbit coupling and zero-point motion are left out. Charged cells have Kumagai and Oba's correction, and vertical levels that of Gake et al., both in our own code, with the film's dielectric constants from perturbation theory in r²SCAN, at Γ in one to three of its cells. A carrier that is trapped away from the defect gets a point charge of its own, even in a neutral cell. Where such a neutral has one pair and no spin, the defect's point charge is shifted by the dipole of the ions' moves. With a distant carrier the correction is rough, and can be off by more than the error stated below.", "known_error": "In our tests, mostly on vacancies, H and main-group guests in oxides and nitrides, a site's thermodynamic level in HSE06 moved by 0.05 eV in VASP at the same structures (root mean square), by 0.2 in a cell four times as large, and by 0.2 with 60% more starts, which moved a mean of six sites by 0.1. Most hardly moved, and a few by 1 eV or more. Those starts moved HSE06's vertical levels by 0.4 eV, and formation energies in both HSE06 and r²SCAN by 0.2, apart from two sites in Si₃N₄. Where we compared them, HSE06's gaps of such cells lay from about 1.5 eV under measured ones (SiO₂ and AlN) to about 1 over (Nb₂O₅), so whether a level near an edge is in a real film's gap isn't settled.", "check_against_measurements": "We found no measured level of an identified defect in an amorphous nitride. In HSE06, eleven vertical levels in amorphous oxides were 0.9 eV from measured absorption, photoemission and detrapping energies (root mean square), which misses our bar of 0.6, though an absorption also has the attraction that these leave out. The error in a change was 1.2 eV, against 2.1 for predicting none. HSE06's thermodynamic levels in two silicate glasses failed against redox potentials in melts: under 80% of pairs were in order, and changes were worse than predicting none. A melt compensates each charge and these cells don't, and the errors follow the defect's charge, by about 1 eV for each unit.", "warnings": ["Some of these results are doubtful; see the notes after them."], "definitions": "A level is the Fermi level at which two relaxed charges are equal in energy, whatever barrier lies between them. A vertical level keeps the atoms of its first charge, and has no attraction between electron and hole. Each method's edges are its own highest filled and lowest empty levels of the same cell with nothing added. They can be tail states, and they and the film's own traps can lie on the miscoordinated atoms that a fast quench leaves. U is the level at which a charge gains an electron less that at which it loses one. It is given only at sites where every carrier is on or beside the defect, so its mean needn't be the difference of the mean levels. A carrier counts as spread if under about half of it lies in a sphere of 15 atoms' volume. So small a cell can't hold a shallow, hydrogen-like state. A state with no unpaired electron is spin-restricted. Each method has its own state of each charge, which is the lowest that it found before any correction, except that one with a spread carrier has to be 0.7 eV lower to count, and one with a carrier trapped elsewhere 0.5 eV. Charges that weren't tried can be lower, as the film itself can trap further carriers. A bond is any contact within 0.45 Å of the covalent radii's sum that no third atom bridges at over 80°. But two cations, or two anions, that have two N or O neighbours in common count as bonded only if they share a filled orbital near the gap. Formation energies have the Fermi level at the method's own valence edge, and exchange atoms with N₂ molecules. They leave out what the glass itself gained, where undoing the defect shows a gain. That as first relaxed is of the vacancy where it was made, with no search. An atom's spin or share is that in its Voronoi cell. Where a state lists contacts between the film's cations, two that have an N or O neighbour in common appear only if they share a filled orbital near the gap. A real bond can be missing from that list.", "charges_tried": ["+2", "+1", "0", "−1"], "charges_left_out_as_too_large_for_the_cell": ["+3"], "site": "4 of 12", "place_angstrom": [2.75, 3.19, 3.56], "bonds_of_the_N_that_was_there_in_r2scan": "Si at 1.68, Si at 1.69, Si at 1.97 Å", "the_host_cells_atoms_by_number_of_bonds_in_r2scan": {"N": {"2": 1, "3": 42, "4": 1}, "O": {"2": 21, "3": 1}, "Si": {"4": 43, "5": 1}}, "structure_before_relaxing_made_from_the_r2scan_host": {"lattice_angstrom": [[10.914, -0.054, 0.13], [-0.053, 10.966, 0.241], [0.13, 0.241, 10.804]], "positions_angstrom": {"N1": [7.07, 7.89, 7.65], "N2": [8.35, 8.56, 3.06], "N3": [9.15, 5.31, 3.82], "N4": [4.66, 2.95, 1.29], "N5": [0.16, 7.31, 9.92], "N6": [0.18, 7.77, 3.77], "N7": [9.4, 1.36, 2.13], "N8": [4.72, 7.59, 9.45], "N9": [7.15, 4.11, 5.3], "N10": [1.96, 6.48, 0.44], "N11": [10.13, 6.5, 1.86], "N12": [2.48, 6.41, 8.42], "N13": [0.32, 10.53, 9.38], "N14": [7.04, 9.57, 5.29], "N15": [10.69, 0.41, 7.08], "N16": [4.58, 2.88, 9.33], "N17": [0.65, 8.8, 1.21], "N18": [1.11, 5.06, 3.79], "N19": [4.57, 0.67, 7.57], "N20": [6.7, 1.43, 5.86], "N21": [6.26, 9.37, 9.93], "N22": [10.74, 10.15, 3.73], "N23": [9.74, 8.45, 8.15], "N24": [2.72, 9.41, 2.91], "N25": [6.81, 4.29, 10.28], "N26": [9.08, 0.67, 4.9], "N27": [0.22, 2.04, 4.36], "N28": [8.83, 8.58, 10.92], "N29": [4.14, 2.86, 6.56], "N30": [2.09, 1.67, 8.58], "N31": [4.63, 4.91, 4.65], "N32": [6.81, 4.12, 2.55], "N33": [9.22, 5.74, 6.67], "N34": [9.28, 2.9, 6.58], "N35": [4.42, 7.42, 1.33], "N36": [1.86, 0.17, 0.3], "N37": [9.03, 4.03, 0.93], "N38": [4.16, 11.0, 5.42], "N39": [3.83, 0.69, 2.48], "N40": [4.1, 5.25, 10.42], "N41": [7.07, 0.14, 3.15], "N42": [5.15, 9.08, 3.41], "N43": [4.99, 5.14, 7.8], "O44": [4.12, 9.87, 0.55], "O45": [9.26, 8.27, 5.68], "O46": [2.71, 5.19, 6.16], "O47": [7.08, 1.91, 0.96], "O48": [8.5, 10.62, 9.13], "O49": [2.2, 10.32, 7.25], "O50": [0.53, 4.55, 7.42], "O51": [0.39, 3.21, 2.02], "O52": [0.66, 7.03, 6.59], "O53": [3.16, 6.91, 3.8], "O54": [2.4, 3.08, 10.89], "O55": [7.64, 10.5, 0.95], "O56": [7.62, 6.35, 1.67], "O57": [9.33, 3.99, 8.99], "O58": [6.92, 3.19, 7.84], "O59": [5.27, 2.46, 3.88], "O60": [7.24, 6.82, 5.12], "O61": [8.61, 6.26, 9.69], "O62": [4.64, 9.01, 7.33], "O63": [10.91, 2.27, 10.65], "O64": [2.31, 8.95, 9.78], "O65": [3.49, 5.1, 2.18], "Si66": [10.14, 1.57, 5.9], "Si67": [4.92, 8.69, 10.79], "Si68": [10.18, 0.81, 3.57], "Si69": [3.12, 10.66, 1.51], "Si70": [9.83, 4.28, 7.47], "Si71": [10.1, 2.67, 1.21], "Si72": [4.06, 10.4, 3.85], "Si73": [8.49, 4.71, 10.17], "Si74": [4.24, 4.56, 6.29], "Si75": [7.34, 8.14, 6.09], "Si76": [5.95, 3.99, 4.05], "Si77": [0.45, 7.12, 0.78], "Si78": [3.76, 2.05, 8.1], "Si79": [3.02, 5.13, 3.75], "Si80": [7.46, 0.29, 4.84], "Si81": [9.49, 7.61, 9.65], "Si82": [1.08, 3.31, 3.5], "Si83": [1.27, 9.93, 10.63], "Si84": [4.96, 1.43, 6.0], "Si85": [6.85, 9.4, 3.58], "Si86": [3.91, 3.59, 10.72], "Si87": [3.82, 10.33, 7.02], "Si88": [7.53, 2.85, 6.39], "Si89": [4.01, 2.37, 2.79], "Si90": [1.83, 7.37, 9.63], "Si91": [4.12, 6.09, 8.93], "Si92": [8.19, 5.49, 5.26], "Si93": [9.91, 10.19, 8.44], "Si94": [7.82, 0.76, 1.75], "Si95": [9.74, 8.76, 4.12], "Si96": [0.96, 9.08, 2.88], "Si97": [5.79, 8.5, 8.45], "Si98": [8.3, 4.97, 2.28], "Si99": [8.69, 7.56, 1.66], "Si100": [5.88, 3.93, 8.82], "Si101": [3.5, 6.02, 0.91], "Si102": [1.57, 5.78, 7.13], "Si103": [6.31, 3.32, 1.07], "Si104": [1.55, 1.88, 10.25], "Si105": [3.93, 7.98, 2.88], "Si106": [10.0, 7.32, 6.88], "Si107": [7.79, 9.88, 10.4], "Si108": [1.26, 0.34, 7.84], "Si109": [10.73, 6.05, 3.49]}}, "gap_in_hse06_ev": 4.78, "gap_in_r2scan_ev": 3.81, "levels": [{"charges": "+2/+1", "above_valence_edge_in_hse06_ev": -0.07, "below_conduction_edge_in_hse06_ev": 4.85, "above_valence_edge_in_r2scan_ev": -0.73, "notes_on_hse06": ["Here it lies below the valence edge, so charge +2 is at best metastable."]}, {"charges": "+1/0", "above_valence_edge_in_hse06_ev": 3.7, "below_conduction_edge_in_hse06_ev": 1.08, "above_valence_edge_in_r2scan_ev": 2.5}, {"charges": "0/−1", "above_valence_edge_in_hse06_ev": 3.41, "below_conduction_edge_in_hse06_ev": 1.37, "above_valence_edge_in_r2scan_ev": 3.31}, {"charges": "+1/−1", "above_valence_edge_in_hse06_ev": 3.55, "below_conduction_edge_in_hse06_ev": 1.22, "above_valence_edge_in_r2scan_ev": 2.9}], "vertical_levels": [{"from_charge": "+2", "to_charge": "+1", "above_valence_edge_in_hse06_ev": 3.47, "below_conduction_edge_in_hse06_ev": 1.31}, {"from_charge": "+1", "to_charge": "0", "above_valence_edge_in_hse06_ev": 4.81, "below_conduction_edge_in_hse06_ev": -0.03, "notes_on_hse06": ["Here it lies within the conduction band."]}, {"from_charge": "0", "to_charge": "+1", "above_valence_edge_in_hse06_ev": 2.2, "below_conduction_edge_in_hse06_ev": 2.58}, {"from_charge": "0", "to_charge": "−1", "above_valence_edge_in_hse06_ev": 4.86, "below_conduction_edge_in_hse06_ev": -0.09, "notes_on_hse06": ["Here it lies within the conduction band."]}, {"from_charge": "−1", "to_charge": "0", "above_valence_edge_in_hse06_ev": 1.25, "below_conduction_edge_in_hse06_ev": 3.52}], "u_by_charge_in_hse06_ev": {"+1": 3.77, "0": -0.29}, "neutral_formation_energy_as_first_relaxed_in_hse06_ev": 4.33, "neutral_formation_energy_as_first_relaxed_in_r2scan_ev": 4.41, "gained_by_the_glass_itself_in_hse06_ev": 0.6, "gained_by_the_glass_itself_in_r2scan_ev": 0.6, "states_in_hse06": [{"charge": "+2", "unpaired_electrons": 1, "carriers": "on or beside the defect", "correction_included_in_hse06_ev": 0.82, "atoms_with_most_spin": [{"atom": "Si82", "spin": 0.63, "from_where_the_vacancy_was_made_angstrom": 1.7, "bonds": "O at 1.64, N at 1.75, N at 1.78 Å"}], "other_minima": [{"uncorrected_energy_over_this_in_hse06_ev": -0.12, "unpaired_electrons": 1, "carriers": "some trapped elsewhere in the film"}], "unpaired_electrons_tried_in_either_method": [1], "starts": {"HSE06": 2, "r²SCAN": 20}, "largest_force_ev_per_angstrom": 0.036, "relaxed_positions_of_atoms_that_moved_over_0.15_angstrom": {"N4": [4.75, 3.08, 1.2], "N31": [4.51, 4.83, 4.62], "N32": [6.79, 4.32, 2.52], "N39": [4.15, 0.55, 2.31], "O44": [4.11, 9.73, 0.49], "O47": [6.73, 1.92, 1.48], "O51": [0.32, 3.34, 2.06], "O53": [3.17, 7.06, 3.85], "O55": [7.62, 10.72, 0.81], "O65": [3.32, 5.03, 2.31], "Si79": [3.0, 5.42, 3.86], "Si89": [5.14, 1.88, 2.28], "Si103": [6.38, 3.58, 1.0]}}, {"charge": "+1", "unpaired_electrons": 0, "carriers": "on or beside the defect", "lowest_of_the_charges_tried_at_fermi_levels": "below 3.55 eV", "formation_energy_in_hse06_ev": 0.73, "formation_energy_in_r2scan_ev": 1.57, "correction_included_in_hse06_ev": 0.2, "N_or_O_atoms_that_moved_over_1.2_angstrom_and_may_have_moved_the_defect": 1, "shortest_new_or_shortened_unbridged_contacts_between_the_films_cations": ["Si76–Si89 at 2.50 Å"], "unpaired_electrons_tried_in_either_method": [0, 2], "starts": {"HSE06": 2, "r²SCAN": 32}, "largest_force_ev_per_angstrom": 0.036, "relaxed_positions_of_atoms_that_moved_over_0.15_angstrom": {"N39": [4.01, 0.71, 2.46], "O53": [3.18, 7.09, 3.84], "O59": [2.68, 2.84, 3.35], "Si76": [5.8, 3.91, 3.93], "Si79": [3.02, 5.45, 3.83], "Si89": [4.18, 2.41, 2.78]}}, {"charge": "0", "unpaired_electrons": 1, "carriers": "on or beside the defect", "formation_energy_in_hse06_ev": 4.43, "formation_energy_in_r2scan_ev": 4.06, "N_or_O_atoms_that_moved_over_1.2_angstrom_and_may_have_moved_the_defect": 1, "shortest_new_or_shortened_unbridged_contacts_between_the_films_cations": ["Si76–Si89 at 2.40 Å"], "atoms_with_most_spin": [{"atom": "Si76", "spin": 0.24, "from_where_the_vacancy_was_made_angstrom": 3.1, "bonds": "N at 1.79, N at 1.80, N at 1.86, Si at 2.40 Å"}, {"atom": "Si84", "spin": 0.24, "from_where_the_vacancy_was_made_angstrom": 3.6, "bonds": "N at 1.79, N at 1.79, N at 1.82, N at 1.83 Å"}, {"atom": "Si89", "spin": 0.13, "from_where_the_vacancy_was_made_angstrom": 1.8, "bonds": "O at 1.66, N at 1.71, N at 1.75, Si at 2.40 Å"}], "other_minima": [{"uncorrected_energy_over_this_in_hse06_ev": -0.48, "unpaired_electrons": 1, "carriers": "some trapped elsewhere in the film"}, {"uncorrected_energy_over_this_in_hse06_ev": 0.11, "unpaired_electrons": 1}, {"uncorrected_energy_over_this_in_hse06_ev": 0.5, "unpaired_electrons": 1}, {"uncorrected_energy_over_this_in_hse06_ev": 1.13, "unpaired_electrons": 1}], "unpaired_electrons_tried_in_either_method": [1], "starts": {"HSE06": 7, "r²SCAN": 34}, "largest_force_ev_per_angstrom": 0.012, "relaxed_positions_of_atoms_that_moved_over_0.15_angstrom": {"N29": [3.96, 2.92, 6.56], "N31": [4.48, 4.82, 4.64], "N32": [6.78, 3.97, 2.57], "N39": [4.01, 0.72, 2.42], "O46": [2.69, 5.38, 6.14], "O53": [3.2, 7.09, 3.83], "O59": [2.63, 2.8, 3.29], "Si76": [5.73, 3.7, 4.01], "Si79": [3.03, 5.44, 3.84], "Si84": [4.96, 1.57, 5.92], "Si89": [4.15, 2.44, 2.72]}}, {"charge": "−1", "unpaired_electrons": 0, "carriers": "on or beside the defect", "lowest_of_the_charges_tried_at_fermi_levels": "above 3.55 eV", "formation_energy_in_hse06_ev": 7.84, "formation_energy_in_r2scan_ev": 7.37, "correction_included_in_hse06_ev": 0.25, "N_or_O_atoms_that_moved_over_1.2_angstrom_and_may_have_moved_the_defect": 2, "shortest_new_or_shortened_unbridged_contacts_between_the_films_cations": ["Si86–Si103 at 2.26 Å", "Si89–Si103 at 2.32 Å"], "other_minima": [{"uncorrected_energy_over_this_in_hse06_ev": -0.43, "unpaired_electrons": 0, "carriers": "some trapped elsewhere in the film"}, {"uncorrected_energy_over_this_in_hse06_ev": 0.15, "unpaired_electrons": 0}, {"uncorrected_energy_over_this_in_hse06_ev": 0.22, "unpaired_electrons": 0}], "unpaired_electrons_tried_in_either_method": [0], "starts": {"HSE06": 5, "r²SCAN": 52}, "largest_force_ev_per_angstrom": 0.02, "relaxed_positions_of_atoms_that_moved_over_0.15_angstrom": {"N4": [5.16, 2.33, 4.29], "N5": [0.22, 7.46, 9.93], "N25": [6.78, 4.52, 10.05], "N29": [3.98, 2.9, 6.57], "N32": [6.58, 4.14, 2.62], "O46": [2.63, 5.34, 6.14], "O47": [6.73, 1.93, 1.13], "O54": [2.77, 2.92, 11.08], "O59": [2.61, 2.79, 3.39], "O61": [8.8, 6.26, 9.67], "O63": [11.09, 2.38, 10.72], "Si76": [5.84, 3.9, 4.16], "Si79": [3.03, 5.41, 3.81], "Si84": [4.94, 1.54, 5.84], "Si86": [4.22, 3.61, 10.69], "Si89": [4.12, 2.27, 2.96], "Si98": [8.12, 4.86, 2.24], "Si103": [5.68, 3.14, 1.48], "Si104": [1.72, 1.93, 10.35]}}], "notes_on_the_results": {"warnings": ["In Si₃N₄, in both HSE06 and r²SCAN, a longer search lowered a few sites of defects in place of N by 2 eV or more, as the network rebonded about them, so these formation energies are the least settled."]}}